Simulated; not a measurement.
{"formula": "Zn2MoO4(TeO3)", "space_group": "P2_1", "property": "point defect", "of": {"defect": "Tm on Te's site"}, "method": {"name": "HSE06 supercell at one k-point, with the atoms held where r²SCAN left them after a search in PBEsol, and corrected for its size, with the 4f electrons of Tm held in the core, as many as Tm³⁺ has", "program": "VASP 6.6.1, with our DFT code for the band gap and the permittivities, and pydefect 0.10.1 for the correction", "known_error": "This sort of defect wasn't checked systematically, but donors' levels deeper than 0.1 eV were 0.3 eV from measured ones on average, and anion vacancies' 0.5 eV; any level at which the 4f shell of Tm gains or loses an electron is missing, and so is any charge that needs one; it binds localised holes less deeply than our study in r²SCAN, by up to 2 eV in the widest gaps."}, "notes": ["Charges from +3 to −1 were calculated, in a supercell of 66 atoms whose images lie 9.6 Å apart. There, at one mean-value k-point, away from Γ, VASP relaxed 15 defect structures with PBEsol, and then, with r²SCAN, the best at each charge that the defect held. A relaxation stops, often at its first step in the second functional, once it is predicted to gain under 4 meV more in the first or 8 meV in the second, and that gain is counted. One that runs out of steps may have up to 50 meV left. The size correction (after Kumagai and Oba) uses a static permittivity of 9.0 to 11.9 by axis.", "VASP then ran HSE06 on six of the defect's structures and on the perfect cell, with the atoms held. Those are the states that were stable in r²SCAN or might become so, and the hybrid hasn't tested any other charge. The valence-band top is the perfect cell's highest level, moved by r²SCAN's step from its k-point to the true top, and the gap of 4.8 eV is HSE06's by our DFT code. These values leave out spin–orbit coupling, which hardly changes the ground state's gap.", "The 4f electrons of Tm are held in the core, so any band edge, level or trapping that they would bring is left out.", "This Tm has no valence electron left to give once the defect's charge is −1, so at +1 and +3 the further holes are on the host's atoms. Only the nearest neighbours are listed, so longer bonds may be left out.", "The remaining notes are on the crystal's structure and ground state.", "In a wide-gap oxide of Ti, V, Nb, Ta, Mo or W, the gap in r²SCAN is typically 0 to 15% below the measured edge of absorption, by our tests."], "caution": "Some of these results are doubtful; see the notes after them.", "values": {"host_band_gap_eV": 4.8, "stable_charges": [3, 2, 1, -1], "transition_levels": [{"charges": "+3/+2", "above_valence_band_eV": 0.83, "below_conduction_band_eV": 3.97}, {"charges": "+2/+1", "above_valence_band_eV": 1.45, "below_conduction_band_eV": 3.35}, {"charges": "+1/-1", "above_valence_band_eV": 2.19, "below_conduction_band_eV": 2.61}]}, "structure": {"cell": {"a": 5.163, "b": 8.43, "c": 7.267, "beta": 99.53}, "sites": [["Zn", "2a", 0.0233, 0, 0.2616], ["Zn", "2a", 0.4476, 0.176, 0.9859], ["Mo", "2a", 0.4227, 0.67, 0.4832], ["Te", "2a", 0.0141, 0.8886, 0.8574], ["O", "2a", 0.1882, 0.346, 0.954], ["O", "2a", 0.2057, 0.6972, 0.8689], ["O", "2a", 0.2212, 0.5204, 0.5522], ["O", "2a", 0.2454, 0.8484, 0.4473], ["O", "2a", 0.2522, 0.9891, 0.0487], ["O", "2a", 0.2872, 0.1935, 0.3453], ["O", "2a", 0.4966, 0.1096, 0.7337]], "relaxed_in": "r²SCAN", "starting_structure": "a measured one from the Crystallography Open Database"}, "ground_state": {"method": "r²SCAN", "program": "our DFT code", "energy_above_hull_meV_per_atom": 0, "magnetic_order": "none"}, "notes_on_the_results": {"notes": ["As the Fermi level rises through the gap, the defect's charge goes from +3 to +2, then +1, then −1. (+3/+2) lies 0.83 eV above the valence-band top and 3.97 eV below the conduction-band bottom. (+2/+1) lies 1.45 eV above the valence-band top and 3.35 eV below the conduction-band bottom. (+1/−1) lies 2.19 eV above the valence-band top and 2.61 eV below the conduction-band bottom. It takes more than one electron at once (negative U), and there the charge 0 lies 0.33 eV higher.", "Counting from the valence-band top, the study from r²SCAN's energies, in the same gap, has (+3/+2) at 0.63 eV; (+2/+1) at 1.31 eV; (+1/0) unsettled at 1.81 eV; (0/−1) at 2.17 eV. That study's energy at a charge of 0 isn't plain r²SCAN's, whose self-interaction tends to spread a carrier. The trapped hole's energy is taken from its orbital, as calculated in the same structure without that carrier.", "At a charge of −1, it has 5 O at 2.10 to 2.45 Å, where Te had 3 O at 1.89 Å, and lies 0.5 Å off the site. At a charge of +1, it has 6 O at 2.08 to 2.37 Å, where Te had 3 O at 1.89 Å, and lies 0.8 Å off the site, and one O atom has moved 1.3 Å off its site, and two O have formed a bond of 1.53 Å. At a charge of +2, with one unpaired electron and 93% of the atoms' spin on two O, it has 7 O at 2.06 to 2.49 Å, where Te had 3 O at 1.89 Å, and lies 1.0 Å off the site, and one O atom has moved 1.4 Å off its site, and two O have formed a bond of 1.36 Å. At a charge of +3, it has 7 O at 2.21 to 2.70 Å, where Te had 3 O at 1.89 Å, and lies 1.0 Å off the site, and 2 O atoms have moved 0.9 Å off their sites, and two O have formed a bond of 1.47 Å.", "At a charge of +2, HSE06 leaves a force of 1.8 eV/Å, net of any in the perfect cell, on an atom, so that state might gain up to some tenths of an eV by relaxing. With self-interaction taken out, the study in r²SCAN traps a hole 2.17 eV from the valence-band top, at a charge of 0. Methods can differ by half an eV or more on such a carrier, even on one structure.", "In the study in r²SCAN, the last hole at a charge of +3 is bound hardly more deeply, if at all, than one that traps itself in the perfect crystal, which gains 0.62 eV with its self-interaction avoided. So it may belong or pass to the host, and that charge may not be stable. In such a compound of Mo, HSE06's gap may be too wide as well as too narrow, and the levels' depths err with it."]}, "run_times": {"this_property": ["Our DFT code, r²SCAN single point (22 atoms, 36 k-points): 15 s on 4 vCPUs (AMD EPYC).", "Our DFT code, HSE06 single point with band energies (22 atoms, 20 k-points, bands at 1 k-point): 78 s on 16 vCPUs (AMD EPYC).", "Our DFT code, r²SCAN single point with band energies (22 atoms, 72 k-points, bands at 4 k-points): 12 s on 16 vCPUs (AMD EPYC).", "Our DFT code, r²SCAN DFPT Γ-point phonons, permittivity and Born charges with their ground state (22 atoms, 36 k-points, further k-points of its own for the field's response): 92 s on 16 vCPUs (AMD EPYC).", "pydefect, finite-size charge corrections, 29 runs: 2 to 4 s each on 4 vCPUs, summing to 70 s.", "Its runs, timed or not, include those on the perfect crystal, and the semilocal search for the defect's structures."]}}